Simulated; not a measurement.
{"subject": "Diffusion of one Co adatom on Au(111) under 1.5% of biaxial tension", "series": ["Adatoms on Au(111) under 1.5% of biaxial tension, in which the adatom changes", "Co adatoms on Au(111), under strain, in which the biaxial strain changes"], "substrate": "The cell has Au₆₄ and one adatom, in 11.77 × 11.77 Å at 60°, and is 22.6 Å high. It was cut from the fcc crystal (a = 4.101 Å in r²SCAN+rVV10), with close-packed rows along x, and its lowest 32 atoms are held. The clean slab was relaxed in each semilocal method, also from one random shake, which found nothing lower by over 0.02 eV. No other reconstruction was tried, whatever the real face does.", "method": {"r²SCAN+rVV10": "Plane-wave PAW in the DFT code, with a cutoff of 510 eV (the middle of a smooth one), 3 × 3 k-points centred on Γ, Gaussian smearing of 0.15 eV extrapolated to zero, and a dipole correction. Spin is collinear, with a free moment. Each site and saddle is converged to 0.03 eV/Å on DFT's own forces, and each saddle's DFT curvature along its path is negative or nearly zero, unless a doubt says otherwise. Forces had an SCF tolerance of 1e-6 eV an atom, which is looser than the default. Each energy had the default, and the program's search for lower electronic states.", "PBEsol": "Converged in the same way at its own lattice constant (-0.4%), with a cutoff of 420 eV. Its points began at r²SCAN+rVV10's, and it had no search of its own for other sites or paths.", "RPBE": "Converged in the same way at its own lattice constant (+2.4%), with a cutoff of 420 eV. Its points began at r²SCAN+rVV10's, and it had no search of its own for other sites or paths.", "search": "The learned potential PET-OMat-S v1.0.0, corrected to this case's 29 r²SCAN+rVV10 points, proposed the structures. From 6 unlike places it found 2 sites and traced 2 paths between sites, and 4 exchanges with one surface atom, of which DFT followed the lowest if it came within about 0.6 eV of the hops. Every energy here is DFT's, but which sites a saddle joins, and the stability of each point in other directions, rest on that corrected potential.", "left_out": "The energies have no zero-point or thermal part, and no spin–orbit coupling. The cell is neutral, and the surface has no defects but those named."}, "known_errors": ["No measurement on a strained, capped, alloyed or partly covered metal was compared. Against 87 measured barriers on flat faces, mostly of metals, r²SCAN+rVV10's median error is 26% (0.08 eV), more often too high than too low, which misses our mark of 20%. Between cases that share an adatom or a substrate and differ by over 0.1 eV, it has the right order in 169 of 186 pairs, with a mean error of 47% of the mean difference. The measurements have errors too, and those of different laboratories sometimes differ severalfold. On the 67 that all three have, the median errors are 25% in r²SCAN+rVV10, 26% in PBEsol and 19% in RPBE.", "Against 26 measured adsorption energies of metal atoms, nearly all on metals, r²SCAN+rVV10's median error is 26% (0.53 eV; always guessing the measured median gives 15%), and it binds too strongly in 21. That misses our mark of 10%.", "A harder search from other starts, begun on another potential, was made for 24 random cases of this sort. It changed none of 31 barriers by over 0.03 eV, and 2 more had a value in only one of the searches. Rearranged structures are only met by chance, and it met one over 0.1 eV below the usual search's lowest in 1 of those cases. In one its lowest site was 1.6 eV (20%) higher.", "In 15 random cases on flat metals, two more layers with a finer k-mesh and more vacuum changed barriers by a mean of 0.01 eV (2% of their mean size) and at most 0.03 eV, and adsorption energies by a mean of 0.04 eV (1% or less of their mean size) and at most 0.14 eV. In 1 case the larger cell gave no barrier. In one more the two cells' lowest sites were unlike structures, 2.8 eV apart.", "In 11 random cases on flat metals, a wider cell changed barriers by a mean of 0.01 eV (3% of their mean size) and at most 0.07 eV, and adsorption energies by a mean of 0.04 eV (1% of their mean size) and at most 0.11 eV. In one more the two cells' lowest sites were unlike structures, 1.1 eV apart."], "meanings": "An adsorption energy is from the clean slab and the free atom, and is negative where the atom binds. A barrier for hopping is the highest saddle on the lowest route that was found from the adatom's lowest site to a copy of it, less that site's energy. A structure counts as rearranged, and not as a site, if an atom of the slab has left its place, or if the adatom lies over 2 Å below where it would touch the slab from above (by covalent radii). In an exchange the adatom takes a surface atom's place, and that atom becomes the adatom. Its barrier also counts from the lowest site.", "energies_eV": {"barrier for hopping, in the easiest direction": {"r²SCAN+rVV10": 0.103, "PBEsol": 0.113, "RPBE": 0.079}, "barrier for exchange with a surface atom": {"r²SCAN+rVV10": 0.662, "PBEsol": 0.707, "RPBE": 0.348}, "adsorption energy": {"r²SCAN+rVV10": -3.221, "PBEsol": -3.391, "RPBE": -2.43}}, "agreement_between_methods": ["The barrier for hopping spans 0.034 eV among these 3 methods, or 35% of their mean size.", "The adsorption energy spans 0.961 eV among these 3 methods, or 32% of their mean size.", "Of the easiest hop and exchange, the easiest hop is lower in r²SCAN+rVV10, PBEsol and RPBE.", "They agree on the sign of each energy that more than one of them gives."], "rates_per_second": {"about": "At 25, 100, 250 and 400 °C, for crossing one copy of that saddle from the site that its barrier counts from, by transition-state theory with no tunnelling or recrossing. Every method takes r²SCAN+rVV10's prefactors, which treat the adatom alone, on a held slab, as a quantum harmonic oscillator. The prefactors haven't been checked against measurements, and an error of 0.1 eV in a barrier changes a rate 49-fold at 25 °C and 5.6-fold at 400 °C.", "hopping, in the easiest direction": {"prefactor": "3.1e12, 3.1e12, 3.1e12, 3.1e12 (from vibrations of 4.1, 4.1 and 5.5 THz at the site, and 5.4 and 5.5 THz across the saddle)", "note": "The barrier is under 3 kT from 100 °C in RPBE, and from 250 °C in r²SCAN+rVV10 and PBEsol. The motion is then no longer by separate hops, and the rate is only a scale.", "r²SCAN+rVV10": "5.7e10, 1.3e11, 3.2e11, 5.3e11", "PBEsol": "3.9e10, 9.3e10, 2.6e11, 4.5e11", "RPBE": "1.5e11, 2.7e11, 5.4e11, 8.0e11", "fastest_over_slowest": "3.8, 2.9, 2.1, 1.8"}, "exchange with a surface atom": {"prefactor": "3.1e12, 3.1e12, 3.1e12, 3.1e12 (assumed to be that for hopping in the easiest direction, so these rates may be tenfold off or more)", "r²SCAN+rVV10": "2.0e1, 3.6e3, 1.3e6, 3.5e7", "PBEsol": "3.5e0, 8.9e2, 4.8e5, 1.6e7", "RPBE": "4.1e6, 6.3e7, 1.4e9, 7.8e9", "fastest_over_slowest": "1.2e6, 7.1e4, 2.9e3, 4.9e2"}}, "routes_in_r²SCAN+rVV10": {"barrier for hopping, in the easiest direction": "Routes of this height span the whole plane. On the corrected potential one of them has 2 moves, of 1.7 and 1.7 Å, and advances by (-1.5, 2.5) Å.", "barrier for exchange with a surface atom": "On the corrected potential the Au atom that is pushed out ends 2.9 Å from where the adatom was."}, "sites_and_saddles_in_r²SCAN+rVV10": {"lowest site": {"place": "an fcc hollow (above no atom of the second layer)", "nearest_neighbours_A": "3 Au at 2.49", "height_over_the_clean_slab's_outermost_atom_A": 1.68, "most_displaced_atom_of_the_slab": "Au, by 0.19 Å", "adatom's_Bader_charge_e": 0.5, "adatom's_Hirshfeld_moment_muB": 2.17, "cell's_moment_muB": 2.16, "change_in_the_work_function_eV": -0.41, "atoms_around_the_adatom_A": "Co 0.00 0.00 0.00; Au 1.63 -0.94 -1.64; Au 0.00 1.88 -1.64; Au -1.63 -0.94 -1.64; Au 0.00 -3.39 -1.67; Au 2.94 1.70 -1.67; Au -2.94 1.70 -1.67"}, "saddle of the hop": {"energy_over_the_lowest_site_eV": 0.103, "place": "a bridge", "nearest_neighbours_A": "2 Au at 2.45, 1 Au at 2.78, 1 Au at 2.86", "height_over_the_clean_slab's_outermost_atom_A": 1.66, "most_displaced_atom_of_the_slab": "Au, by 0.30 Å", "adatom's_Bader_charge_e": 0.5, "adatom's_Hirshfeld_moment_muB": 2.18, "cell's_moment_muB": 2.12, "change_in_the_work_function_eV": -0.38, "adatom's_rough_share_of_the_motion_along_the_path": 0.89, "atoms_around_the_adatom_A": "Co 0.00 0.00 0.00; Au 0.94 1.50 -1.69; Au -0.83 -1.56 -1.69; Au -2.02 1.17 -1.51; Au 2.10 -1.21 -1.52; Au -0.66 0.38 -3.95"}, "saddle of the exchange": {"energy_over_the_lowest_site_eV": 0.662, "nearest_neighbours_A": "1 Au at 2.39, 2 Au at 2.46", "height_over_the_clean_slab's_outermost_atom_A": 1.22, "most_displaced_atom_of_the_slab": "Au, by 1.59 Å, with its neighbours 1 Co at 2.39, 2 Au at 2.64, 2 Au at 2.91 Å", "adatom's_Bader_charge_e": 0.59, "adatom's_Hirshfeld_moment_muB": 2.2, "cell's_moment_muB": 2.2, "change_in_the_work_function_eV": -0.11, "adatom's_rough_share_of_the_motion_along_the_path": 0.43, "atoms_around_the_adatom_A": "Co 0.00 0.00 0.00; Au -2.07 -1.20 -0.04; Au 0.37 2.08 -1.27; Au 1.98 -0.73 -1.26; Au -2.41 1.50 -1.07; Au 0.10 -2.85 -1.07; Au -1.13 0.98 -3.51; Au 0.28 -1.47 -3.51; Au 3.29 1.90 -1.25; Au 1.79 1.03 -3.54"}, "end of the exchange": {"nearest_neighbours_A": "1 Au at 2.47, 2 Au at 2.60, 2 Au at 2.66, 1 Au at 2.86, 2 Au at 2.90", "height_over_the_clean_slab's_outermost_atom_A": -0.24, "most_displaced_atom_of_the_slab": "Au, by 2.02 Å, with its neighbours 1 Co at 2.47, 2 Au at 2.69 Å", "place": "in the place of the atom that it pushed out", "adatom's_Bader_charge_e": 0.63, "adatom's_Hirshfeld_moment_muB": 2.03, "cell's_moment_muB": 2.02, "change_in_the_work_function_eV": -0.1, "atoms_around_the_adatom_A": "Co 0.00 0.00 0.00; Au -1.38 -0.80 1.88; Au 1.11 -1.06 -2.09; Au -0.36 1.50 -2.09; Au 2.64 -0.21 0.25; Au 1.14 2.39 0.25; Au -1.79 -1.03 -1.98; Au 1.07 -2.68 0.27; Au -1.79 2.27 0.27; Au -1.88 -2.90 0.27; Au -3.45 -0.17 0.27; Au 2.59 1.49 -2.07; Au -0.37 -3.59 -2.07; Au -3.29 1.48 -2.07"}, "other site 1": {"energy_over_the_lowest_site_eV": 0.031, "place": "an hcp hollow (above an atom of the second layer)", "nearest_neighbours_A": "3 Au at 2.50", "height_over_the_clean_slab's_outermost_atom_A": 1.68, "most_displaced_atom_of_the_slab": "Au, by 0.18 Å", "adatom's_Bader_charge_e": 0.5, "adatom's_Hirshfeld_moment_muB": 2.18, "cell's_moment_muB": 2.14, "change_in_the_work_function_eV": -0.4, "atoms_around_the_adatom_A": "Co 0.00 0.00 0.00; Au 0.01 -1.88 -1.64; Au 1.63 0.94 -1.64; Au -1.62 0.94 -1.64; Au -2.94 -1.70 -1.66; Au 0.00 3.41 -1.66; Au 2.95 -1.70 -1.66; Au 0.00 0.00 -3.94"}}, "clean_surface": {"work_function_eV": {"r²SCAN+rVV10": 5.15, "PBEsol": 5.2, "RPBE": 4.91}, "top_layer's_d_band_centre_from_the_Fermi_level_eV": {"r²SCAN+rVV10": {"Au": -3.66}}}, "free_atom": {"moment_muB": {"r²SCAN+rVV10": 3.0, "PBEsol": 3.0, "RPBE": 3.0}}, "run_times": ["r²SCAN+rVV10 relaxation of a bulk metal in the DFT code (1 atoms): 8 s on 8 vCPUs (AMD EPYC).", "r²SCAN+rVV10 relaxation of a clean slab (64 atoms): 347 s on 16 vCPUs (AMD EPYC).", "search for sites and paths on the learned potential PET-OMat-S v1.0.0 (65 atoms): 135 s on 8 vCPUs (AMD EPYC).", "r²SCAN+rVV10 single points that steer the search in the DFT code, 6 runs (65 atoms): 458 to 2,419 s each on 16 vCPUs (AMD EPYC, AMD EPYC 9755, Intel Xeon).", "search for sites and paths on the learned potential PET-OMat-S v1.0.0, corrected to the DFT points so far, 8 runs (65 atoms): 105 to 249 s each on 8 vCPUs (AMD EPYC, Intel Xeon).", "r²SCAN+rVV10 points that settle a minimum, and its search for lower states, in the DFT code, 3 runs (65 atoms): 435 to 1,413 s each on 16 vCPUs (AMD EPYC, Intel Xeon).", "r²SCAN+rVV10 points that settle a saddle, and its search for lower states, in the DFT code, 3 runs (65 atoms): 1,216 to 4,476 s each on 16 vCPUs (AMD EPYC, Intel Xeon).", "r²SCAN+rVV10 single point of a clean slab, with the search for lower states, in the DFT code (64 atoms): 894 s on 16 vCPUs (AMD EPYC 9755).", "r²SCAN+rVV10 states of a free atom in the DFT code (1 atoms): 152 s on 8 vCPUs (AMD EPYC).", "r²SCAN+rVV10 single points for the adatom's vibrations in the DFT code, 2 runs (65 atoms): 1,506 to 4,623 s each on 16 vCPUs (Intel Xeon).", "PBEsol relaxation of a bulk metal in the DFT code (1 atoms): 7 s on 8 vCPUs (AMD EPYC).", "PBEsol relaxation of a clean slab, 2 runs (64 atoms): 46 to 258 s each on 16 vCPUs (AMD EPYC, Intel Xeon).", "PBEsol single point of a clean slab, with the search for lower states, in the DFT code (64 atoms): 450 s on 16 vCPUs (Intel Xeon).", "PBEsol states of a free atom in the DFT code (1 atoms): 26 s on 8 vCPUs (AMD EPYC).", "PBEsol points that settle a minimum, and its search for lower states, in the DFT code, 2 runs (65 atoms): 471 to 523 s each on 16 vCPUs (Intel Xeon).", "PBEsol points that settle a saddle, and its search for lower states, in the DFT code, 2 runs (65 atoms): 928 to 1,067 s each on 16 vCPUs (Intel Xeon).", "RPBE relaxation of a bulk metal in the DFT code (1 atoms): 7 s on 8 vCPUs (AMD EPYC).", "RPBE relaxation of a clean slab, 2 runs (64 atoms): 29 to 276 s each on 16 vCPUs (AMD EPYC).", "RPBE single point of a clean slab, with the search for lower states, in the DFT code (64 atoms): 349 s on 16 vCPUs (AMD EPYC).", "RPBE states of a free atom in the DFT code (1 atoms): 30 s on 8 vCPUs (AMD EPYC).", "RPBE points that settle a minimum, and its search for lower states, in the DFT code, 2 runs (65 atoms): 662 to 837 s each on 16 vCPUs (Intel Xeon).", "RPBE points that settle a saddle, and its search for lower states, in the DFT code, 2 runs (65 atoms): 940 to 1,668 s each on 16 vCPUs (AMD EPYC, Intel Xeon).", "r²SCAN+rVV10 points that settle a minimum, and its search for lower states, in the DFT code (65 atoms): 48 s on one H100.", "PBEsol points that settle a saddle, and its search for lower states, in the DFT code (65 atoms): 49 s on one H100.", "RPBE points that settle a saddle, and its search for lower states, in the DFT code (65 atoms): 76 s on one H100."]}